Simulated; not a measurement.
{"formula": "WP2", "space_group": "Cmc2_1", "property": "surface energy and work function", "of": {"face": "(0 1 0)", "termination": "P, with W at 1.20 Å beneath it as cut"}, "method": {"name": "r²SCAN on a slab", "program": "dft", "known_error": "In our r²SCAN tests, work functions were 0.2 eV too low on average and up to 0.7 (37 faces of 16 crystals), and five elements' mean surface energies within 21% of measurement; compounds' are untested."}, "notes": ["The surface stress is rough: in our test on one face of a metal, it went from 0.8 to 1.9 N/m with the mesh and the thickness.", "The cut breaks 12.6 W–P (2.51 Å) bonds per nm², for the two new faces together.", "The slab is bare and stoichiometric. A learned potential (PET-OMat) chose its cut and starting positions, from which r²SCAN relaxed it. A reconstruction may have been missed, and no other thickness was tried.", "The values leave out spin–orbit coupling.", "The remaining notes are on the crystal's structure and ground state.", "A real form can lie above another if it is made at high pressure or temperature. DFT can also misrank two forms, as r²SCAN puts rutile above anatase, and hcp Co above bcc."], "values": {"surface_energy_J_per_m2": 1.54, "work_function_eV": 4.95, "tensile_surface_stress_averaged_over_directions_N_per_m": 1.9, "outer_atoms_move_out_from_slab_middle_A": {"P": 0.04}}, "structure": {"cell": {"a": 3.184, "b": 11.17, "c": 4.99}, "sites": [["W", "4a", 0, 0.0934, 0], ["P", "4a", 0, 0.2994, 0.1986], ["P", "4a", 0, 0.4308, 0.8815]], "relaxed_in": "r²SCAN", "starting_structure": "a measured one from the Crystallography Open Database", "slab": {"atoms": 18, "thickness_A": 16.8, "surface_cell": {"a": 3.18, "b": 4.99, "gamma": 90.0}}}, "ground_state": {"method": "r²SCAN", "program": "dft", "energy_above_hull_meV_per_atom": 15, "magnetic_order": "none"}, "notes_on_the_results": {"notes": ["The remaining notes are on the crystal's structure and ground state.", "The crystal lies 15 meV per atom above another structure of this formula, one from our own calculations in space group P-6m2."]}, "run_times": {"this_property": ["The learned potential PET-OMat, first guess at the structure, which DFT may not use (6 atoms): 9 s on 4 vCPUs (AMD EPYC).", "The learned potential PET-OMat, screening and relaxations of candidate slabs, 3 runs (at most 112 atoms): from 32 s (1 face) to 1.8 min (13 faces) on 16 vCPUs (Intel Xeon), summing to 2.9 min.", "r²SCAN relaxation in a fixed cell, 5 runs (cell with vacuum): from 30 s (18 atoms, 96 k-points, 6 steps) to 1.8 min (48 atoms, 30 k-points, 6 steps) on 16 vCPUs (AMD EPYC), summing to 6.1 min.", "r²SCAN single point, 9 runs: from 14 s (6 atoms, 2,244 k-points) to 1.9 min (48 atoms, 72 k-points, cell with vacuum) on 16 vCPUs (AMD EPYC), summing to 6.6 min.", "Together these used 4.2 vCPU-hours.", "These runs were for 5 cuts of its faces together."]}}